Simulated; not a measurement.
{"material": "Cu(111) on Ti-ended Ti₅Si₃(10−11) (Mn₅Si₃ structure)", "family": "metal films on silicides and a germanide", "design": {"metal": "Cu(111)", "substrate": "Ti5Si3(10-11):Ti"}, "interface": "Cu(111) on Ti-ended Ti₅Si₃(10−11) (Mn₅Si₃ structure)", "metal_structure": "fcc", "model": "A clean film on a clean face, at 0 K. It is strained to a common cell with at least six of its atoms to a layer, and never to a smaller one or a multiple of that, even where the two lattices match, so it usually meets the face at many different sites. The work of adhesion is the work to part them, or twice the metal's surface energy if that is less. The contact angle follows from it by the Young–Dupré equation.", "method": "r²SCAN+rVV10 with PAW at 450 eV, in the DFT code. The learned potential PET-MAD searched for the face's reconstruction and the film's placing, and DFT relaxed the lowest that it found, with the ceramic's lower half held and the film's outer layers rigid. There is no dipole correction. Each material's crystal and surface energy, and an insulator's band edges, were calculated once beforehand, and aren't among this design's timed runs.", "check_against_measurements": {"summary": "No measurement of wetting was found for these crystals, so the values are unchecked. On insulating oxides and halides, the same method's changes were 0.73 J/m² off, against 0.84 for predicting none.", "properties": {}}, "warnings": ["This face's ending names its highest atoms, or an ionic crystal's highest cation, which needn't make up its whole outer plane."], "caution": "Some of these results are doubtful; see the notes after them.", "work_of_adhesion_J_per_m2": 3.2, "work_to_part_J_per_m2": 3.2, "work_to_part_before_sides_relax_J_per_m2": 3.83, "work_to_part_by_PET_MAD_J_per_m2": 2.77, "contact_angle_degrees": 44, "metal_surface_energy_J_per_m2": 1.85, "ceramic_surface_energy_mean_of_both_faces_J_per_m2": 2.6, "first_layer_above_highest_ceramic_atom_angstrom": 1.65, "first_layer_to_nearest_ceramic_atom": {"Cu–Ti": {"least_angstrom": 2.32, "mean_angstrom": 2.61}, "Cu–Si": {"least_angstrom": 2.34, "mean_angstrom": 2.95}}, "in_the_top_angstrom_of_a_cell_of_the_bare_face": "5 Ti and 2 Si", "area_angstrom2": 122.1, "film_principal_strains": [0.0674, -0.0082], "angle_as_laid_between_film_shortest_in_plane_bond_and_face_shortest_repeat_degrees": 8.4, "k_mesh": [3, 2, 1], "crystals": ["Ti₅Si₃ is indexed in P63/mcm, with a = 7.432 Å, c = 5.100 Å, as DFT relaxed it. It started from the Crystallography Open Database's entry 1541130, which PET-MAD relaxed first."], "structure_relaxed_by_PET_MAD": {"cell_angstrom": [[5.95, 6.771, 0.0], [-12.077, 6.771, 0.0], [0.0, 0.0, 29.922]], "elements": ["Ti", "Ti", "Ti", "Ti", "Si", "Si", "Ti", "Ti", "Ti", "Ti", "Si", "Si", "Ti", "Ti", "Si", "Si", "Ti", "Ti", "Ti", "Ti", "Si", "Si", "Ti", "Ti", "Ti", "Ti", "Si", "Si", "Ti", "Ti", "Si", "Si", "Ti", "Ti", "Ti", "Ti", "Si", "Si", "Ti", "Ti", "Ti", "Ti", "Si", "Si", "Ti", "Ti", "Si", "Si", "Ti", "Ti", "Ti", "Ti", "Si", "Si", "Ti", "Ti", "Ti", "Ti", "Si", "Si", "Ti", "Ti", "Si", "Si", "Ti", "Ti", "Ti", "Ti", "Si", "Si", "Ti", "Ti", "Ti", "Ti", "Si", "Si", "Ti", "Ti", "Si", "Si", "Ti", "Ti", "Ti", "Ti", "Si", "Si", "Ti", "Ti", "Ti", "Ti", "Si", "Si", "Ti", "Ti", "Si", "Si", "Cu", "Cu", "Cu", "Cu", "Cu", "Cu", "Cu", "Cu", "Cu", "Cu", "Cu", "Cu", "Cu", "Cu", "Cu", "Cu", "Cu", "Cu", "Cu", "Cu", "Cu", "Cu", "Cu", "Cu", "Cu", "Cu", "Cu", "Cu", "Cu", "Cu", "Cu", "Cu", "Cu", "Cu", "Cu", "Cu", "Cu", "Cu", "Cu", "Cu", "Cu", "Cu", "Cu", "Cu", "Cu", "Cu", "Cu", "Cu", "Cu", "Cu", "Cu", "Cu", "Cu", "Cu", "Cu", "Cu", "Cu", "Cu", "Cu", "Cu", "Cu", "Cu", "Cu", "Cu", "Cu", "Cu", "Cu", "Cu", "Cu", "Cu", "Cu", "Cu", "Cu", "Cu", "Cu", "Cu", "Cu", "Cu", "Cu", "Cu", "Cu", "Cu", "Cu", "Cu"], "positions_angstrom": [[-6.712, 4.181, 16.542], [2.339, 4.172, 16.546], [-1.958, 3.965, 16.315], [-4.738, 10.788, 16.338], [-6.772, 6.66, 16.245], [2.064, 6.659, 16.224], [-4.206, 6.143, 16.254], [4.751, 6.311, 16.277], [-2.779, 8.878, 15.804], [0.24, 2.15, 15.893], [-10.67, 6.565, 15.982], [-1.682, 6.463, 15.934], [0.162, 8.334, 15.78], [-8.72, 8.341, 15.772], [-4.392, 3.698, 15.379], [-7.337, 10.513, 15.533], [-8.731, 5.239, 14.761], [0.245, 5.196, 14.77], [-2.747, 1.786, 14.757], [-5.744, 8.59, 14.864], [-1.202, 10.06, 14.179], [1.853, 3.275, 14.217], [-5.743, 5.553, 14.148], [3.287, 5.533, 14.193], [-2.751, 4.881, 13.816], [-5.782, 11.677, 13.863], [-0.74, 0.53, 13.888], [-3.818, 7.288, 13.868], [-1.234, 7.571, 13.552], [-10.226, 7.577, 13.57], [1.328, 7.182, 13.463], [-7.652, 7.22, 13.474], [-3.56, 9.639, 12.892], [-0.481, 2.863, 12.881], [-4.934, 2.857, 12.818], [-7.973, 9.66, 12.892], [-3.857, 12.111, 12.256], [-0.789, 5.333, 12.254], [-7.219, 4.938, 12.153], [1.805, 4.922, 12.168], [3.279, 7.61, 11.851], [-5.73, 7.619, 11.842], [-4.633, 5.19, 11.817], [4.395, 5.195, 11.842], [-2.709, 6.942, 11.511], [-11.717, 6.954, 11.521], [-1.326, 9.168, 11.448], [1.756, 2.399, 11.458], [-2.664, 3.892, 10.842], [-5.728, 10.663, 10.842], [0.312, 7.279, 10.842], [-8.702, 7.279, 10.842], [-1.046, 1.991, 10.234], [-4.109, 8.762, 10.234], [-2.729, 11.002, 10.189], [0.335, 4.232, 10.189], [-5.611, 3.558, 9.853], [-8.675, 10.329, 9.853], [-6.757, 5.976, 9.799], [2.257, 5.976, 9.799], [-4.151, 6.239, 9.484], [4.862, 6.239, 9.484], [-4.619, 12.629, 9.426], [-1.555, 5.858, 9.426], [2.596, 8.317, 8.8], [-6.418, 8.317, 8.8], [-1.872, 8.34, 8.846], [1.192, 1.57, 8.846], [-3.726, 3.977, 8.15], [-6.789, 10.748, 8.15], [-4.187, 10.36, 8.166], [-1.124, 3.589, 8.166], [-8.678, 6.296, 7.784], [0.336, 6.296, 7.784], [-1.553, 10.703, 7.892], [1.511, 3.932, 7.892], [-5.612, 5.69, 7.456], [3.402, 5.69, 7.456], [-1.098, 1.095, 7.441], [-4.162, 7.866, 7.441], [0.352, 9.311, 6.953], [-8.661, 9.311, 6.953], [-5.584, 12.683, 6.923], [-2.52, 5.912, 6.923], [1.961, 7.46, 6.247], [-7.053, 7.46, 6.247], [-2.552, 2.793, 6.05], [-5.615, 9.564, 6.05], [-2.42, 9.091, 6.084], [0.644, 2.32, 6.084], [-3.617, 11.328, 5.814], [-0.553, 4.557, 5.814], [-7.057, 4.899, 5.5], [1.957, 4.899, 5.5], [-4.392, 4.437, 5.65], [-7.456, 11.208, 5.65], [0.311, 12.45, 18.384], [-0.658, 9.792, 18.556], [-1.832, 7.759, 18.046], [3.177, 12.309, 18.327], [-2.709, 12.656, 17.449], [-3.101, 10.266, 18.23], [1.467, 14.921, 17.953], [-3.894, 14.751, 18.126], [-4.972, 12.443, 18.315], [-5.97, 10.09, 18.39], [-1.155, 14.575, 18.284], [-6.404, 14.566, 18.343], [-7.391, 12.174, 18.55], [-2.455, 16.72, 18.37], [-7.599, 16.861, 18.568], [-8.775, 15.018, 17.55], [-9.761, 12.611, 18.444], [-5.176, 16.849, 18.403], [1.73, 10.29, 17.884], [-11.254, 14.596, 18.3], [-6.187, 19.048, 17.563], [1.801, 13.204, 20.273], [0.675, 10.896, 20.312], [-0.395, 8.521, 20.448], [4.389, 13.156, 20.291], [-0.824, 13.168, 20.389], [-1.909, 10.951, 20.327], [-2.975, 8.645, 20.199], [-2.268, 15.338, 20.367], [-3.36, 13.127, 20.167], [-4.482, 10.871, 20.292], [0.365, 15.343, 20.289], [-4.827, 15.378, 20.358], [-5.963, 13.144, 20.406], [-7.075, 10.803, 20.461], [-6.267, 17.751, 20.385], [-7.371, 15.406, 20.436], [-8.515, 13.237, 20.412], [-3.692, 17.696, 20.318], [-8.891, 17.711, 20.383], [-9.886, 15.444, 20.181], [-11.096, 13.173, 20.37], [3.11, 13.932, 22.366], [1.985, 11.675, 22.366], [0.86, 9.418, 22.366], [-0.265, 7.161, 22.366], [0.534, 13.932, 22.366], [-0.59, 11.675, 22.366], [-1.715, 9.418, 22.366], [-0.916, 16.189, 22.366], [-2.041, 13.932, 22.366], [-3.166, 11.675, 22.366], [-4.29, 9.418, 22.366], [-3.491, 16.189, 22.366], [-4.616, 13.932, 22.366], [-5.741, 11.675, 22.366], [-4.942, 18.446, 22.366], [-6.067, 16.189, 22.366], [-7.191, 13.932, 22.366], [-8.316, 11.675, 22.366], [-7.517, 18.446, 22.366], [-8.642, 16.189, 22.366], [-9.767, 13.932, 22.366], [0.643, 12.428, 24.422], [-0.482, 10.171, 24.422], [-1.607, 7.914, 24.422], [3.218, 12.428, 24.422], [-1.932, 12.428, 24.422], [-3.057, 10.171, 24.422], [1.768, 14.684, 24.422], [-3.383, 14.684, 24.422], [-4.508, 12.428, 24.422], [-5.632, 10.171, 24.422], [-0.807, 14.684, 24.422], [-5.958, 14.684, 24.422], [-7.083, 12.428, 24.422], [-2.258, 16.942, 24.422], [-7.408, 16.942, 24.422], [-8.533, 14.684, 24.422], [-9.658, 12.428, 24.422], [-4.833, 16.942, 24.422], [2.094, 10.171, 24.422], [-11.109, 14.684, 24.422], [-6.284, 19.198, 24.422]]}, "structure_relaxed_by_DFT": {"cell_angstrom": [[5.95, 6.771, 0.0], [-12.077, 6.771, 0.0], [0.0, 0.0, 29.922]], "elements": ["Ti", "Ti", "Ti", "Ti", "Si", "Si", "Ti", "Ti", "Ti", "Ti", "Si", "Si", "Ti", "Ti", "Si", "Si", "Ti", "Ti", "Ti", "Ti", "Si", "Si", "Ti", "Ti", "Ti", "Ti", "Si", "Si", "Ti", "Ti", "Si", "Si", "Ti", "Ti", "Ti", "Ti", "Si", "Si", "Ti", "Ti", "Ti", "Ti", "Si", "Si", "Ti", "Ti", "Si", "Si", "Ti", "Ti", "Ti", "Ti", "Si", "Si", "Ti", "Ti", "Ti", "Ti", "Si", "Si", "Ti", "Ti", "Si", "Si", "Ti", "Ti", "Ti", "Ti", "Si", "Si", "Ti", "Ti", "Ti", "Ti", "Si", "Si", "Ti", "Ti", "Si", "Si", "Ti", "Ti", "Ti", "Ti", "Si", "Si", "Ti", "Ti", "Ti", "Ti", "Si", "Si", "Ti", "Ti", "Si", "Si", "Cu", "Cu", "Cu", "Cu", "Cu", "Cu", "Cu", "Cu", "Cu", "Cu", "Cu", "Cu", "Cu", "Cu", "Cu", "Cu", "Cu", "Cu", "Cu", "Cu", "Cu", "Cu", "Cu", "Cu", "Cu", "Cu", "Cu", "Cu", "Cu", "Cu", "Cu", "Cu", "Cu", "Cu", "Cu", "Cu", "Cu", "Cu", "Cu", "Cu", "Cu", "Cu", "Cu", "Cu", "Cu", "Cu", "Cu", "Cu", "Cu", "Cu", "Cu", "Cu", "Cu", "Cu", "Cu", "Cu", "Cu", "Cu", "Cu", "Cu", "Cu", "Cu", "Cu", "Cu", "Cu", "Cu", "Cu", "Cu", "Cu", "Cu", "Cu", "Cu", "Cu", "Cu", "Cu", "Cu", "Cu", "Cu", "Cu", "Cu", "Cu", "Cu", "Cu", "Cu"], "positions_angstrom": [[-6.725, 4.155, 16.503], [2.348, 4.156, 16.495], [-1.906, 3.936, 16.272], [-4.741, 10.755, 16.302], [-6.793, 6.641, 16.226], [2.055, 6.671, 16.204], [-4.216, 6.161, 16.224], [4.754, 6.339, 16.237], [-2.784, 8.836, 15.775], [0.276, 2.093, 15.866], [-10.643, 6.541, 16.026], [-1.682, 6.446, 15.966], [0.163, 8.332, 15.76], [-8.724, 8.347, 15.736], [-4.374, 3.691, 15.382], [-7.325, 10.509, 15.567], [-8.734, 5.223, 14.741], [0.233, 5.193, 14.758], [-2.765, 1.787, 14.729], [-5.775, 8.565, 14.848], [-1.226, 10.042, 14.152], [1.815, 3.263, 14.18], [-5.756, 5.527, 14.147], [3.279, 5.514, 14.198], [-2.761, 4.876, 13.792], [-5.792, 11.672, 13.847], [-0.764, 0.532, 13.853], [-3.838, 7.283, 13.85], [-1.246, 7.554, 13.552], [-10.238, 7.551, 13.576], [1.316, 7.175, 13.461], [-7.657, 7.212, 13.47], [-3.575, 9.634, 12.87], [-0.502, 2.868, 12.864], [-4.949, 2.853, 12.818], [-7.992, 9.658, 12.888], [-3.862, 12.103, 12.252], [-0.795, 5.332, 12.249], [-7.225, 4.929, 12.146], [1.798, 4.921, 12.164], [3.281, 7.609, 11.855], [-5.728, 7.612, 11.842], [-4.637, 5.179, 11.816], [4.395, 5.19, 11.846], [-2.72, 6.941, 11.505], [-11.721, 6.95, 11.51], [-1.318, 9.163, 11.456], [1.766, 2.396, 11.475], [-2.664, 3.892, 10.842], [-5.728, 10.663, 10.842], [0.312, 7.279, 10.842], [-8.702, 7.279, 10.842], [-1.046, 1.991, 10.234], [-4.109, 8.762, 10.234], [-2.729, 11.002, 10.189], [0.335, 4.232, 10.189], [-5.611, 3.558, 9.853], [-8.675, 10.329, 9.853], [-6.757, 5.976, 9.799], [2.257, 5.976, 9.799], [-4.151, 6.239, 9.484], [4.862, 6.239, 9.484], [-4.619, 12.629, 9.426], [-1.555, 5.858, 9.426], [2.596, 8.317, 8.8], [-6.418, 8.317, 8.8], [-1.872, 8.34, 8.846], [1.192, 1.57, 8.846], [-3.726, 3.977, 8.15], [-6.789, 10.748, 8.15], [-4.187, 10.36, 8.166], [-1.124, 3.589, 8.166], [-8.678, 6.296, 7.784], [0.336, 6.296, 7.784], [-1.553, 10.703, 7.892], [1.511, 3.932, 7.892], [-5.612, 5.69, 7.456], [3.402, 5.69, 7.456], [-1.098, 1.095, 7.441], [-4.162, 7.866, 7.441], [0.352, 9.311, 6.953], [-8.661, 9.311, 6.953], [-5.584, 12.683, 6.923], [-2.52, 5.912, 6.923], [1.961, 7.46, 6.247], [-7.053, 7.46, 6.247], [-2.552, 2.793, 6.05], [-5.615, 9.564, 6.05], [-2.42, 9.091, 6.084], [0.644, 2.32, 6.084], [-3.617, 11.328, 5.814], [-0.553, 4.557, 5.814], [-7.057, 4.899, 5.5], [1.957, 4.899, 5.5], [-4.392, 4.437, 5.65], [-7.456, 11.208, 5.65], [0.32, 12.461, 18.334], [-0.623, 9.806, 18.524], [-1.807, 7.78, 18.015], [3.17, 12.329, 18.264], [-2.692, 12.65, 17.474], [-3.068, 10.245, 18.165], [1.506, 14.906, 17.987], [-3.894, 14.762, 18.085], [-4.979, 12.446, 18.258], [-5.95, 10.084, 18.338], [-1.123, 14.593, 18.222], [-6.41, 14.569, 18.292], [-7.385, 12.162, 18.494], [-2.435, 16.713, 18.295], [-7.624, 16.872, 18.531], [-8.794, 14.984, 17.607], [-9.752, 12.602, 18.389], [-5.206, 16.848, 18.328], [1.75, 10.3, 17.857], [-11.248, 14.611, 18.251], [-6.203, 19.084, 17.588], [1.8, 13.22, 20.195], [0.67, 10.908, 20.257], [-0.406, 8.511, 20.38], [4.396, 13.144, 20.225], [-0.83, 13.17, 20.314], [-1.906, 10.958, 20.252], [-2.979, 8.65, 20.159], [-2.277, 15.336, 20.279], [-3.369, 13.124, 20.116], [-4.476, 10.874, 20.224], [0.341, 15.355, 20.246], [-4.842, 15.389, 20.286], [-5.964, 13.144, 20.333], [-7.075, 10.796, 20.384], [-6.262, 17.742, 20.312], [-7.375, 15.401, 20.361], [-8.513, 13.237, 20.332], [-3.683, 17.693, 20.237], [-8.9, 17.717, 20.314], [-9.901, 15.458, 20.136], [-11.104, 13.164, 20.292], [3.104, 13.926, 22.279], [1.979, 11.669, 22.279], [0.854, 9.412, 22.279], [-0.271, 7.155, 22.279], [0.528, 13.926, 22.279], [-0.596, 11.669, 22.279], [-1.721, 9.412, 22.279], [-0.922, 16.183, 22.279], [-2.047, 13.926, 22.279], [-3.172, 11.669, 22.279], [-4.296, 9.412, 22.279], [-3.497, 16.183, 22.279], [-4.622, 13.926, 22.279], [-5.747, 11.669, 22.279], [-4.948, 18.44, 22.279], [-6.073, 16.183, 22.279], [-7.197, 13.926, 22.279], [-8.322, 11.669, 22.279], [-7.523, 18.44, 22.279], [-8.648, 16.183, 22.279], [-9.773, 13.926, 22.279], [0.637, 12.421, 24.335], [-0.488, 10.164, 24.335], [-1.613, 7.907, 24.335], [3.212, 12.421, 24.335], [-1.938, 12.421, 24.335], [-3.063, 10.164, 24.335], [1.762, 14.678, 24.335], [-3.389, 14.678, 24.335], [-4.514, 12.421, 24.335], [-5.638, 10.164, 24.335], [-0.813, 14.678, 24.335], [-5.964, 14.678, 24.335], [-7.089, 12.421, 24.335], [-2.264, 16.935, 24.335], [-7.414, 16.935, 24.335], [-8.539, 14.678, 24.335], [-9.664, 12.421, 24.335], [-4.839, 16.935, 24.335], [2.088, 10.164, 24.335], [-11.115, 14.678, 24.335], [-6.29, 19.192, 24.335]]}, "notes_on_the_results": {"known_limit": "The work to part is the strained film's, while the metal's surface energy is the unstrained one. The contact angle, the cap on the work of adhesion and any interface energy therefore mix the two, and may be biased where the strain changes the film's area by over 5%, as it does in this cell. The size of that bias wasn't calculated. "}, "run_times": ["search of a film's placings with PET-MAD (180 atoms): 211 s on 16 vCPUs (AMD EPYC).", "r²SCAN+rVV10 relaxation of a slab, 5 runs (84 to 180 atoms): 118 to 1,604 s each on 16 vCPUs (AMD EPYC, Intel Xeon)."]}